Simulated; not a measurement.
{"subject": "A step of wet etching: the Si–Si bond of Si(OH)₃–Si(SiH₃)₂GeH₃, attacked in water by H₂O₂, as an oxidant, with 3 further water molecules", "context": "The cluster is a free molecule that stands for one site of SiGe, with no lattice to hold it. The etchant is met in peroxide baths. Clusters and etchants are crossed systematically, so this needn't be a workable etch, and one step's rate isn't a film's etch rate.", "cluster_smiles": "O[Si:1](O)(O)[Si:2]([SiH3])([SiH3])[GeH3]", "etchant_smiles": "[OH:3][OH:4]", "numbered_atoms": "1 is the centre, 2 leaves it, and 3 or an atom like it attacks, and parts from 4. Protons on N, O, S and halogens are free to move, so the names are of the starting forms.", "total_charge": 0, "method": {"search": "A learned potential (OrbMol-v2), with a correction for the solvent that we fitted to DFT, searched at random for the complexes, intermediates and saddles, with protons passing directly or by way of the other molecules. It kept only paths on which the named etchant breaks the named bond, though a water may bind the centre too, and which leave the cluster's other bonds whole. So an attack by another of the molecules, on another bond or on a capping group may be faster. Most of that search ran on a quicker network that we taught to copy the potential, which then refined the lowest. All structures are closed shells, so no path by way of radicals, or of the solid's own electrons and holes, was searched.", "structures_and_vibrations": "B3LYP-D4 in PySCF, in a C-PCM continuum of water with SMD's radii (but at least 2 Å for metals), then converged the lowest candidates, followed each saddle downhill to both its ends by relaxations in short steps, and gave the vibrations, by differences of its forces. Its basis is def2-SVP on H to F, and def2-TZVP on heavier atoms without the main groups' f functions, with diffuse functions on N, chalcogens and halogens. Every structure, vibration and energy here is from DFT or beyond. ", "energies": "Final energies are single points by PySCF, in the def2-TZVPD basis with density fitting, in SMD's continuum of water at 25 °C, with SMD18's radii for Br and I and at least 2 Å for each metal. Elements past Kr have def2's scalar-relativistic core potentials, and there is no other relativity, no spin–orbit coupling and no counterpoise correction. The second continuum is C-PCM, with 1.2 times the van der Waals radii (1.32 Å for H, and at least 2.4 Å for metals) and no surface tensions. The values in a vacuum are on the same structures. There most ions with two or more negative charges don't bind their last electrons, which only the basis holds in. CCSD(T) is a composite estimate of its basis limit in a vacuum, with ωB97M-V's solvation energy added: Hartree–Fock in quadruple zeta, MP2's correlation extrapolated from triple and quadruple zeta (both by PySCF), and Psi4's DLPNO-CCSD(T) less its local MP2 in triple zeta, with its normal cut-offs, but for a tight one on pairs and looser ones on triples. The bases are jun-cc-pV(n+d)Z for H, B to F and Al to Cl, cc-pwCVnZ for the d block, and aug-cc-pwCVnZ less its highest diffuse shell for the heavier p block, with core potentials from Cu on. The d block's outer cores and the heavier p block's d shells are correlated, and other cores are frozen. On 14 small reactions of ours, the local approximation was 0.014 eV (0.6% of their mean size) from canonical CCSD(T) on average, and at most 0.04 eV (3%), and bound every complex a little too weakly.", "charges_and_bond_orders": "Charges, Wiberg's bond orders (both in intrinsic atomic orbitals) and frontier levels are ωB97M-V's in SMD. Atoms are numbered by their lines in that point's own structure, and angles are in degrees.", "free_energies": "A free energy adds to each method's energy the zero-point and thermal terms of a rigid rotor and harmonic oscillator, with Grimme's free-rotor entropy for soft modes, at 1 mol/L. Each state is the lowest arrangement that was found for it, with no symmetry number or entropy of conformers, so values are for one bond. Changes of conformer and of hydrogen bonds, the moves of protons away from an intermediate's centre or within the reactants' and products' complexes, and a metal's uptake of water are all taken to be fast.", "barriers_and_rates": "The barrier is the largest rise in free energy along the path, from the separate reactants, their complex, or any intermediate that is reached before that rise's top. B3LYP-D4, with estimated thermal terms, judges which minima off the path are so reached. But where such a minimum seemed deep enough to raise the barrier, and its way in lay within about 30 kJ/mol of that top, ωB97M-V at 25 °C settles it for all methods. Every method's barrier is along the path that is lowest by ωB97M-V, which needn't be its own lowest. Rates are Eyring's, with no tunnelling or recrossing. The continuum is that of pure water at 25 °C at every temperature, which is a rough stand-in for a hot or concentrated bath, and its own entropy is counted in the energy. Bringing molecules together costs a gas's entropy here, so a barrier from the separate reactants probably grows too fast with temperature, by roughly 15 kJ/mol in 100 K, and these rates give no reliable activation energy."}, "known_errors": "These calculations missed their check against measurements, in every method. On 31 measured rates of molecules in water, ωB97M-V's barriers are 13 kJ/mol (17%) off on average, which is over a hundredfold in rate. It orders 49 of 53 clearly different pairs of molecules' rates rightly, but its differences are about as far off as the measured ones are large. Against 19 etch rates of Si, Ge and their compounds, each taken as one site's barrier, it's 27 kJ/mol (30%) off, and orders only 16 of 21 clear pairs rightly, so it doesn't predict selectivities. Its 22 activation energies are 30 kJ/mol (51%) too low on average. No molecule tested an oxidation, fluoride's attack on Si, or any bond of Si or Ge but Si–O, and nothing tested HfO₂, ZrO₂, a low-k film or any III–V compound but AlN. For Si–Si and Si–H bonds, ωB97M-V's barriers are 4 kJ/mol (5%) off on average against five etch rates of silicon, in baths with no oxidant. In our oxidations by peroxides, ωB97M-V is on average 14 kJ/mol (about 12% of the barrier) above CCSD(T) at 100 highest saddles whose O–O is over 1.7 Å, by up to 49, but on average level with it at 292 shorter ones. So a barrier with a long O–O is probably too high, and its choice between two mechanisms with unlike O–O lengths is unreliable. The products' complex is the lowest oxidised form that was found, which may lie further steps beyond the last saddle. In our own tests, three new searches in place of the one, with an earlier and less thorough way of following them up, moved 102 barriers by 4 kJ/mol (6%) on average, 13 of them by over 10, and by at most 26. Converging and vibrating the structures again in a triple-zeta basis on every atom moved 21 smaller cases' barriers by 1.2 kJ/mol (1.4%) on average, and by at most 4. The forces leave out the grid's response. Adding it, on a finer grid, moved 34 structures' free energies by 0.3 kJ/mol on average (0.4% of a typical barrier), and by at most 3.", "separate_reactants": {"about": "The zero of every level is the cluster alone at 1 mol/L, and the etchant together with its waters at 1 mol/L, each in the continuum.", "cluster": {"centre": "Si2", "centre's_charge": 1.59, "centre's_neighbours": [{"atoms": "Si2–Si5", "group": "Si(Ge)(Si)(Si), which leaves", "length_ang": 2.332, "bond_order": 0.88, "charge": -0.25}, {"atoms": "Si2–O1", "group": "OH", "length_ang": 1.649, "bond_order": 0.74, "charge": -0.91, "hydrogen_bonds_accepted": 0, "angle_from_the_leaving_atom": 113}, {"atoms": "Si2–O3", "group": "OH", "length_ang": 1.649, "bond_order": 0.74, "charge": -0.91, "hydrogen_bonds_accepted": 0, "angle_from_the_leaving_atom": 114}, {"atoms": "Si2–O4", "group": "OH", "length_ang": 1.649, "bond_order": 0.76, "charge": -0.91, "hydrogen_bonds_accepted": 0, "angle_from_the_leaving_atom": 106}], "highest_filled_eV": -9.617, "lowest_empty_eV": 0.72}, "etchant_with_its_waters": {"molecules": "H₂O₂ + 3 H₂O", "highest_filled_eV": -10.452}}, "mechanism": "oxidation in several steps", "lowest_path_found": [{"point": "the reactants' complex", "molecules": "GeSi₄H₁₂O₃ + H₂O₂ + 3 H₂O", "free_energy_at_25_C_kJ_per_mol": {"ωB97M-V": 15.0, "PBE0-D3(BJ)": 7.9, "r²SCAN-D4": 8.5, "LC-ωPBE-D3(BJ)": 15.7, "ωB97M-V in C-PCM": 22.3}, "energy_without_thermal_terms_by_ωB97M-V_kJ_per_mol": -51.6, "centre": "Si2", "centre's_charge": 1.6, "centre's_neighbours": [{"atoms": "Si2–Si5", "group": "Si(Ge)(Si)(Si), which leaves", "length_ang": 2.343, "bond_order": 0.85, "charge": -0.27}, {"atoms": "Si2–O1", "group": "OH", "length_ang": 1.653, "bond_order": 0.74, "charge": -0.91, "hydrogen_bonds_accepted": 0, "angle_from_the_leaving_atom": 110}, {"atoms": "Si2–O3", "group": "OH", "length_ang": 1.647, "bond_order": 0.74, "charge": -0.9, "hydrogen_bonds_accepted": 1, "angle_from_the_leaving_atom": 111}, {"atoms": "Si2–O4", "group": "OH", "length_ang": 1.634, "bond_order": 0.78, "charge": -0.94, "hydrogen_bonds_accepted": 0, "angle_from_the_leaving_atom": 113}]}, {"point": "saddle 1", "what": "Between the two ends of its descents, Si2–O10 forms and H32 moves from O10 to O13.", "unstable_mode_per_cm": "457i", "that_mode_mostly_changes": ["O10–H32", "O13–H32"], "free_energy_at_25_C_kJ_per_mol": {"ωB97M-V": 69.6, "PBE0-D3(BJ)": 68.4, "r²SCAN-D4": 55.6, "LC-ωPBE-D3(BJ)": 71.9, "ωB97M-V in C-PCM": 74.5}, "energy_without_thermal_terms_by_ωB97M-V_kJ_per_mol": 9.4, "note": "By ωB97M-V, with the thermal terms, it lies under a neighbouring minimum, and so is no barrier from that side.", "centre": "Si2", "centre's_charge": 1.55, "centre's_neighbours": [{"atoms": "Si2–Si5", "group": "Si(Ge)(Si)(Si), which leaves", "length_ang": 2.364, "bond_order": 0.82, "charge": -0.24}, {"atoms": "Si2–O1", "group": "OH", "length_ang": 1.7, "bond_order": 0.67, "charge": -0.87, "hydrogen_bonds_accepted": 1, "angle_from_the_leaving_atom": 122}, {"atoms": "Si2–O3", "group": "OH", "length_ang": 1.668, "bond_order": 0.73, "charge": -0.91, "hydrogen_bonds_accepted": 0, "angle_from_the_leaving_atom": 118}, {"atoms": "Si2–O4", "group": "OH", "length_ang": 1.719, "bond_order": 0.62, "charge": -0.94, "hydrogen_bonds_accepted": 0, "angle_from_the_leaving_atom": 97}, {"atoms": "Si2–O10", "group": "O(O)", "length_ang": 2.016, "bond_order": 0.35, "charge": -0.46, "hydrogen_bonds_accepted": 1, "angle_from_the_leaving_atom": 84}], "other_changing_bonds": [{"atoms": "O10–H32", "length_ang": 1.254, "bond_order": 0.38}, {"atoms": "O13–H32", "length_ang": 1.168, "bond_order": 0.46}], "other_imaginary_modes_counted_as_real_per_cm": ["98i"]}, {"point": "intermediate 1", "what": "an adduct", "molecules": "GeSi₄H₁₃O₅⁻ + H₃O⁺ + 2 H₂O", "free_energy_at_25_C_kJ_per_mol": {"ωB97M-V": 69.7, "PBE0-D3(BJ)": 65.1, "r²SCAN-D4": 50.0, "LC-ωPBE-D3(BJ)": 75.8, "ωB97M-V in C-PCM": 71.0}, "energy_without_thermal_terms_by_ωB97M-V_kJ_per_mol": 1.9, "centre": "Si2", "centre's_charge": 1.56, "centre's_neighbours": [{"atoms": "Si2–Si5", "group": "Si(Ge)(Si)(Si), which leaves", "length_ang": 2.378, "bond_order": 0.8, "charge": -0.22}, {"atoms": "Si2–O1", "group": "OH", "length_ang": 1.789, "bond_order": 0.52, "charge": -0.84, "hydrogen_bonds_accepted": 1, "angle_from_the_leaving_atom": 92}, {"atoms": "Si2–O3", "group": "OH", "length_ang": 1.692, "bond_order": 0.68, "charge": -0.87, "hydrogen_bonds_accepted": 1, "angle_from_the_leaving_atom": 125}, {"atoms": "Si2–O4", "group": "OH", "length_ang": 1.699, "bond_order": 0.67, "charge": -0.87, "hydrogen_bonds_accepted": 1, "angle_from_the_leaving_atom": 121}, {"atoms": "Si2–O9", "group": "O(O)", "length_ang": 1.797, "bond_order": 0.55, "charge": -0.57, "hydrogen_bonds_accepted": 0, "angle_from_the_leaving_atom": 82}]}, {"point": "saddle 2", "what": "Between the two ends of its descents, Si5–O9 forms, Si2–Si5 breaks, O9–O10 breaks and H15 moves from O3 to O10.", "unstable_mode_per_cm": "467i", "that_mode_mostly_changes": ["O9–O10", "Si5–O9"], "free_energy_at_25_C_kJ_per_mol": {"ωB97M-V": 104.9, "PBE0-D3(BJ)": 86.4, "r²SCAN-D4": 48.5, "LC-ωPBE-D3(BJ)": 128.6, "ωB97M-V in C-PCM": 106.4}, "energy_without_thermal_terms_by_ωB97M-V_kJ_per_mol": 38.8, "centre": "Si2", "centre's_charge": 1.65, "centre's_neighbours": [{"atoms": "Si2–Si5", "group": "Si(Ge)(O)(Si)(Si), which leaves", "length_ang": 2.479, "bond_order": 0.59, "charge": -0.16}, {"atoms": "Si2–O1", "group": "OH", "length_ang": 1.733, "bond_order": 0.58, "charge": -0.85, "hydrogen_bonds_accepted": 1, "angle_from_the_leaving_atom": 92}, {"atoms": "Si2–O3", "group": "OH", "length_ang": 1.688, "bond_order": 0.68, "charge": -0.88, "hydrogen_bonds_accepted": 1, "angle_from_the_leaving_atom": 135}, {"atoms": "Si2–O4", "group": "OH", "length_ang": 1.687, "bond_order": 0.66, "charge": -0.88, "hydrogen_bonds_accepted": 1, "angle_from_the_leaving_atom": 113}, {"atoms": "Si2–O9", "group": "O(O)(Si)", "length_ang": 1.717, "bond_order": 0.64, "charge": -0.59, "hydrogen_bonds_accepted": 0, "angle_from_the_leaving_atom": 69}], "other_changing_bonds": [{"atoms": "Si5–O9", "length_ang": 2.449, "bond_order": 0.19}, {"atoms": "O9–O10", "length_ang": 1.683, "bond_order": 0.74}]}, {"point": "the products' complex", "molecules": "GeSi₄H₁₂O₄ + 4 H₂O", "free_energy_at_25_C_kJ_per_mol": {"ωB97M-V": -500.1, "PBE0-D3(BJ)": -480.0, "r²SCAN-D4": -495.9, "LC-ωPBE-D3(BJ)": -488.6, "ωB97M-V in C-PCM": -503.4}, "energy_without_thermal_terms_by_ωB97M-V_kJ_per_mol": -565.8, "centre": "Si2", "centre's_charge": 1.93, "centre's_neighbours": [{"atoms": "Si2–Si5", "group": "Si(Ge)(O)(Si)(Si), which leaves", "length_ang": 3.136, "bond_order": 0, "charge": 0.54}, {"atoms": "Si2–O1", "group": "OH", "length_ang": 1.636, "bond_order": 0.74, "charge": -0.92, "hydrogen_bonds_accepted": 1}, {"atoms": "Si2–O3", "group": "OH", "length_ang": 1.638, "bond_order": 0.75, "charge": -0.91, "hydrogen_bonds_accepted": 0}, {"atoms": "Si2–O4", "group": "OH", "length_ang": 1.629, "bond_order": 0.77, "charge": -0.93, "hydrogen_bonds_accepted": 0}, {"atoms": "Si2–O9", "group": "O(Si)", "length_ang": 1.623, "bond_order": 0.72, "charge": -1.0, "hydrogen_bonds_accepted": 0}]}], "barrier": {"at_25_C_kJ_per_mol": {"ωB97M-V": 104.9, "PBE0-D3(BJ)": 86.4, "r²SCAN-D4": 55.6, "LC-ωPBE-D3(BJ)": 128.6, "ωB97M-V in C-PCM": 106.4}, "range_over_the_methods_kJ_per_mol": 73.0, "that_range_as_percent_of_ωB97M-V's_barrier": 70, "by_ωB97M-V_it_runs": "from the separate reactants to saddle 2", "its_parts_by_ωB97M-V_kJ_per_mol": {"energy_in_a_vacuum": -32.3, "the_continuum": 71.1, "zero_point_energy": 7.5, "thermal_enthalpy": -5.6, "minus_T_times_entropy": 64.2}, "the_same_rise_by_the_structures'_B3LYP-D4_kJ_per_mol": 85.7}, "rates": [{"celsius": 25, "barrier_by_ωB97M-V_kJ_per_mol": 104.9, "log10_of_the_rate_per_second_with_1_mol_per_L_of_etchant": {"ωB97M-V": -5.6, "PBE0-D3(BJ)": -2.4, "r²SCAN-D4": 3.1, "LC-ωPBE-D3(BJ)": -9.7, "ωB97M-V in C-PCM": -5.9}, "log10_of_the_dilute_rate_constant_from_the_separate_reactants_by_ωB97M-V_L_per_mol_s": -5.6}, {"celsius": 80, "barrier_by_ωB97M-V_kJ_per_mol": 116.9, "log10_of_the_rate_per_second_with_1_mol_per_L_of_etchant": {"ωB97M-V": -4.4, "PBE0-D3(BJ)": -1.7, "r²SCAN-D4": 2.9, "LC-ωPBE-D3(BJ)": -7.9, "ωB97M-V in C-PCM": -4.6}}], "another_path": {"mechanism": "oxidation in several steps", "points": ["the reactants' complex", "saddle 1", "intermediate 1", {"point": "saddle 3", "what": "Between the two ends of its descents, H29 moves from O11 to O1 and H33 moves from O13 to O11.", "unstable_mode_per_cm": "577i", "that_mode_mostly_changes": ["O11–H33", "O13–H33"], "free_energy_at_25_C_kJ_per_mol": {"ωB97M-V": 75.8, "PBE0-D3(BJ)": 72.3, "r²SCAN-D4": 57.6, "LC-ωPBE-D3(BJ)": 80.7, "ωB97M-V in C-PCM": 88.3}, "energy_without_thermal_terms_by_ωB97M-V_kJ_per_mol": 10.6, "centre": "Si2", "centre's_charge": 1.57, "centre's_neighbours": [{"atoms": "Si2–Si5", "group": "Si(Ge)(Si)(Si), which leaves", "length_ang": 2.387, "bond_order": 0.78, "charge": -0.22}, {"atoms": "Si2–O1", "group": "OH", "length_ang": 1.773, "bond_order": 0.54, "charge": -0.87, "hydrogen_bonds_accepted": 1, "angle_from_the_leaving_atom": 89}, {"atoms": "Si2–O3", "group": "OH", "length_ang": 1.687, "bond_order": 0.71, "charge": -0.92, "hydrogen_bonds_accepted": 0, "angle_from_the_leaving_atom": 131}, {"atoms": "Si2–O4", "group": "OH", "length_ang": 1.707, "bond_order": 0.64, "charge": -0.87, "hydrogen_bonds_accepted": 1, "angle_from_the_leaving_atom": 117}, {"atoms": "Si2–O9", "group": "O(O)", "length_ang": 1.807, "bond_order": 0.54, "charge": -0.57, "hydrogen_bonds_accepted": 0, "angle_from_the_leaving_atom": 81}], "other_changing_bonds": [{"atoms": "O1–H29", "length_ang": 1.543, "bond_order": 0.18}, {"atoms": "O11–H29", "length_ang": 1.027, "bond_order": 0.66}, {"atoms": "O11–H33", "length_ang": 1.237, "bond_order": 0.4}, {"atoms": "O13–H33", "length_ang": 1.185, "bond_order": 0.44}]}, {"point": "intermediate 2", "what": "an adduct", "molecules": "GeSi₄H₁₄O₅ + 3 H₂O", "free_energy_at_25_C_kJ_per_mol": {"ωB97M-V": 50.6, "PBE0-D3(BJ)": 55.2, "r²SCAN-D4": 45.4, "LC-ωPBE-D3(BJ)": 57.8, "ωB97M-V in C-PCM": 52.9}, "energy_without_thermal_terms_by_ωB97M-V_kJ_per_mol": -15.1, "centre": "Si2", "centre's_charge": 1.54, "centre's_neighbours": [{"atoms": "Si2–Si5", "group": "Si(Ge)(Si)(Si), which leaves", "length_ang": 2.359, "bond_order": 0.83, "charge": -0.22}, {"atoms": "Si2–O1", "group": "OH₂", "length_ang": 1.997, "bond_order": 0.33, "charge": -0.71, "hydrogen_bonds_accepted": 0, "angle_from_the_leaving_atom": 88}, {"atoms": "Si2–O3", "group": "OH", "length_ang": 1.67, "bond_order": 0.72, "charge": -0.91, "hydrogen_bonds_accepted": 0, "angle_from_the_leaving_atom": 124}, {"atoms": "Si2–O4", "group": "OH", "length_ang": 1.674, "bond_order": 0.7, "charge": -0.89, "hydrogen_bonds_accepted": 1, "angle_from_the_leaving_atom": 120}, {"atoms": "Si2–O9", "group": "O(O)", "length_ang": 1.762, "bond_order": 0.59, "charge": -0.57, "hydrogen_bonds_accepted": 0, "angle_from_the_leaving_atom": 86}]}, {"point": "saddle 4", "what": "Between the two ends of its descents, Si5–O9 forms, Si2–Si5 breaks, O9–O10 breaks, H16 moves from O4 to O10 and H29 moves from O1 to O11.", "unstable_mode_per_cm": "486i", "that_mode_mostly_changes": ["O9–O10", "Si5–O9"], "free_energy_at_25_C_kJ_per_mol": {"ωB97M-V": 106.6, "PBE0-D3(BJ)": 89.6, "r²SCAN-D4": 49.4, "LC-ωPBE-D3(BJ)": 132.0, "ωB97M-V in C-PCM": 106.8}, "energy_without_thermal_terms_by_ωB97M-V_kJ_per_mol": 45.9, "centre": "Si2", "centre's_charge": 1.66, "centre's_neighbours": [{"atoms": "Si2–Si5", "group": "Si(Ge)(O)(Si)(Si), which leaves", "length_ang": 2.466, "bond_order": 0.59, "charge": -0.14}, {"atoms": "Si2–O1", "group": "OH₂", "length_ang": 1.839, "bond_order": 0.43, "charge": -0.71, "hydrogen_bonds_accepted": 0, "angle_from_the_leaving_atom": 90}, {"atoms": "Si2–O3", "group": "OH", "length_ang": 1.66, "bond_order": 0.72, "charge": -0.9, "hydrogen_bonds_accepted": 1, "angle_from_the_leaving_atom": 115}, {"atoms": "Si2–O4", "group": "OH", "length_ang": 1.664, "bond_order": 0.73, "charge": -0.91, "hydrogen_bonds_accepted": 0, "angle_from_the_leaving_atom": 131}, {"atoms": "Si2–O9", "group": "O(O)(Si)", "length_ang": 1.698, "bond_order": 0.67, "charge": -0.6, "hydrogen_bonds_accepted": 0, "angle_from_the_leaving_atom": 68}], "other_changing_bonds": [{"atoms": "O1–H29", "length_ang": 1.063, "bond_order": 0.58}, {"atoms": "Si5–O9", "length_ang": 2.404, "bond_order": 0.22}, {"atoms": "O9–O10", "length_ang": 1.724, "bond_order": 0.69}, {"atoms": "O10–H16", "length_ang": 2.493, "bond_order": 0}, {"atoms": "O11–H29", "length_ang": 1.423, "bond_order": 0.25}], "other_imaginary_modes_counted_as_real_per_cm": ["11i"]}, "the products' complex"], "barrier_at_25_C_kJ_per_mol": {"ωB97M-V": 106.6, "PBE0-D3(BJ)": 89.6, "r²SCAN-D4": 57.6, "LC-ωPBE-D3(BJ)": 132.0, "ωB97M-V in C-PCM": 106.8}}, "net_reaction": {"about": "That bond's reaction with the neutral reagent, between separate molecules in the continuum with no explicit water, each at 1 mol/L but for water, which is pure. The path's own products may differ from these, as by taking up water. Against eight measured equilibria, ωB97M-V's net reactions are 28 kJ/mol (109%) too favourable for the four in which HF replaces a borate's OH, and 6 (47%) off on average for the rest.", "smiles": "OO + O[Si](O)(O)[Si]([SiH3])([SiH3])[GeH3] >> O + O[Si](O)(O)O[Si]([SiH3])([SiH3])[GeH3]", "free_energy_at_25_C_kJ_per_mol": {"ωB97M-V": -512.8, "PBE0-D3(BJ)": -487.5, "r²SCAN-D4": -502.1, "LC-ωPBE-D3(BJ)": -501.3, "CCSD(T)": -522.6, "ωB97M-V in C-PCM": -511.8}, "energy_without_thermal_terms_by_ωB97M-V_kJ_per_mol": -526.6}, "other_saddles_or_held_points": {"about": "These are the structures' own B3LYP-D4 energies, with no thermal terms, above the reactants' complex. None is on the paths above.", "list": [{"between": ["the reactants' complex", "intermediate 2"], "is_a_saddle": true, "energy_kJ_per_mol": 95.8, "changing_bonds_ang": ["O–H 1.54", "Si–O 2.73", "O–H 1.03"]}, {"between": ["the reactants' complex", "the products' complex"], "is_a_saddle": true, "energy_kJ_per_mol": 99.6, "changing_bonds_ang": ["Si–Si 2.48", "Si–O 2.53", "O–O 1.67", "O–H 1.56", "O–H 1.02", "O–H 1.10", "O–H 1.34"]}]}, "starts_in_the_search": 7755, "series": ["Si(OH)₃ bound to a larger piece of Si or SiGe, in which what changes is the group that leaves", "Si(OH)₃–Si(SiH₃)₂GeH₃ with each etchant"], "structures_ang": {"the separate cluster": ["O -0.072 -0.999 -2.744", "Si -0.601 0.188 -1.729", "O -2.232 0.014 -1.905", "O -0.088 1.682 -2.201", "Si 0.145 -0.071 0.465", "Si -0.817 1.595 1.802", "Si 2.479 0.127 0.483", "Ge -0.511 -2.241 1.233", "H 0.883 -1.128 -2.843", "H -2.814 0.622 -1.426", "H -0.296 1.999 -3.095", "H -0.419 1.421 3.224", "H -0.378 2.942 1.352", "H -2.300 1.531 1.718", "H 3.085 -0.851 -0.460", "H 2.890 1.495 0.069", "H 3.021 -0.135 1.843", "H -2.045 -2.389 1.180", "H 0.118 -3.336 0.347", "H -0.048 -2.464 2.687"], "the reactants' complex": ["O -2.857 1.837 0.367", "Si -1.760 0.689 -0.093", "O -1.640 -0.515 1.025", "O -2.450 0.077 -1.442", "Si 0.322 1.687 -0.490", "Si 0.043 3.190 -2.267", "Si 1.968 0.122 -1.058", "Ge 1.021 2.913 1.447", "O -0.716 -3.459 -0.162", "O -1.844 -3.180 0.689", "O 1.328 -3.071 1.583", "O 0.333 -0.755 2.747", "O -1.160 -2.029 -2.467", "H -2.634 2.398 1.126", "H -0.890 -0.522 1.693", "H -1.988 -0.696 -1.870", "H -0.402 2.475 -3.493", "H -0.981 4.214 -1.927", "H 1.318 3.892 -2.574", "H 1.581 -0.635 -2.279", "H 3.257 0.812 -1.333", "H 2.186 -0.847 0.045", "H 1.626 1.972 2.513", "H 2.093 3.959 1.079", "H -0.179 3.647 2.082", "H 0.064 -3.353 0.446", "H -1.834 -2.186 0.755", "H 2.179 -2.930 1.137", "H 1.478 -3.816 2.187", "H 0.782 -1.553 2.383", "H 0.984 -0.038 2.682", "H -0.906 -2.543 -1.664", "H -0.321 -1.755 -2.868"], "saddle 1": ["O 1.604 -1.750 -0.378", "Si -0.089 -1.747 -0.523", "O -0.722 -2.403 -1.919", "O -0.376 -3.193 0.359", "Si -1.465 -0.336 0.784", "Si -2.496 1.410 -0.388", "Si -3.188 -1.683 1.626", "Ge -0.318 0.530 2.703", "O 1.224 -0.257 -2.647", "O 0.267 -0.061 -1.568", "O 2.976 0.266 0.887", "O 2.637 3.134 -2.363", "O 1.336 1.810 -0.466", "H 1.956 -2.595 -0.057", "H -0.711 -1.814 -2.687", "H -0.128 -3.170 1.294", "H -3.131 0.891 -1.631", "H -1.549 2.489 -0.771", "H -3.571 2.025 0.439", "H -2.672 -2.649 2.633", "H -4.233 -0.856 2.292", "H -3.851 -2.460 0.544", "H 0.766 -0.463 3.177", "H -1.303 0.739 3.876", "H 0.367 1.882 2.419", "H 1.921 -0.773 -2.192", "H 1.823 2.326 -1.174", "H 2.521 -0.522 0.501", "H 2.772 0.236 1.835", "H 2.523 2.680 -3.215", "H 2.304 4.033 -2.516", "H 0.780 0.922 -0.981", "H 2.026 1.359 0.110"], "intermediate 1": ["O 1.190 -0.528 -0.544", "Si -0.136 -0.036 0.552", "O -0.442 -1.677 0.827", "O 0.964 0.664 1.640", "Si -1.156 1.259 -1.162", "Si -3.175 2.297 -0.607", "Si -1.528 -0.118 -3.020", "Ge 0.374 2.961 -1.876", "O -1.581 0.497 1.478", "O -1.661 -0.089 2.838", "O 3.258 -0.562 2.416", "O 1.203 -3.819 0.963", "O 2.961 -2.044 0.327", "H 1.626 0.206 -1.002", "H -1.142 -1.808 1.486", "H 0.541 1.134 2.373", "H -3.715 3.074 -1.760", "H -4.215 1.303 -0.225", "H -3.007 3.250 0.523", "H -2.281 0.591 -4.091", "H -2.318 -1.324 -2.644", "H -0.244 -0.588 -3.608", "H 1.782 2.354 -2.090", "H -0.056 3.624 -3.204", "H 0.506 4.077 -0.816", "H 2.405 -2.858 0.581", "H -2.618 -0.247 2.912", "H 2.415 -0.075 2.219", "H 2.231 -1.392 -0.100", "H 0.520 -3.101 0.884", "H 0.995 -4.456 0.263", "H 3.194 -1.567 1.199", "H 3.110 -1.004 3.267"], "saddle 2": ["O 1.049 -0.738 -0.593", "Si -0.180 -0.267 0.534", "O -0.415 -1.876 0.986", "O 0.839 0.519 1.625", "Si -1.221 1.273 -1.106", "Si -3.137 2.486 -0.561", "Si -1.665 0.019 -3.036", "Ge 0.498 2.856 -1.659", "O -1.718 0.273 1.073", "O -2.183 -0.404 2.542", "O 3.287 -0.446 2.289", "O 1.404 -3.822 1.360", "O 2.999 -2.101 0.361", "H 1.420 -0.029 -1.139", "H -1.139 -1.916 1.639", "H 0.381 1.006 2.326", "H -3.532 3.431 -1.644", "H -4.292 1.579 -0.319", "H -2.916 3.290 0.672", "H -2.290 0.848 -4.105", "H -2.600 -1.100 -2.734", "H -0.418 -0.572 -3.594", "H 1.828 2.125 -1.961", "H 0.142 3.709 -2.898", "H 0.758 3.822 -0.481", "H 2.483 -2.896 0.764", "H -3.129 -0.481 2.335", "H 3.967 0.233 2.155", "H 2.255 -1.567 -0.110", "H 0.652 -3.183 1.228", "H 1.207 -4.585 0.794", "H 3.249 -1.490 1.150", "H 2.419 0.001 2.105"], "the products' complex": ["O 1.817 -1.592 0.856", "Si 1.815 -0.082 0.224", "O 3.239 0.294 -0.493", "O 1.491 1.039 1.361", "Si -0.340 0.846 -1.855", "Si -1.239 2.554 -0.509", "Si -2.054 -0.556 -2.637", "Ge 0.844 1.826 -3.695", "O 0.724 -0.084 -0.977", "O -2.119 -1.059 1.553", "O -0.343 0.186 3.140", "O 1.511 -1.813 3.487", "O -0.572 -2.871 0.196", "H 0.326 -2.521 0.394", "H 4.038 0.331 0.054", "H 0.800 0.824 2.041", "H -1.867 1.995 0.717", "H -0.202 3.539 -0.106", "H -2.286 3.269 -1.289", "H -2.903 0.204 -3.594", "H -2.914 -1.035 -1.523", "H -1.486 -1.738 -3.339", "H 1.445 0.738 -4.612", "H -0.099 2.705 -4.543", "H 2.000 2.712 -3.182", "H -0.597 -3.749 0.606", "H -2.489 -0.458 0.889", "H -0.787 0.765 3.777", "H 1.794 -1.696 1.851", "H 2.264 -1.522 4.023", "H 0.841 -1.091 3.564", "H -1.597 -1.724 1.036", "H -1.059 -0.235 2.588"], "saddle 3": ["O 0.699 -2.116 -0.042", "Si -0.354 -1.031 0.884", "O -1.013 -2.353 1.699", "O 0.953 -0.330 1.728", "Si -1.008 0.024 -1.155", "Si -3.130 1.002 -1.108", "Si -0.930 -1.442 -2.979", "Ge 0.511 1.806 -1.679", "O -1.589 0.114 1.539", "O -1.879 -0.020 2.980", "O 2.784 -1.279 -1.268", "O 0.247 1.632 3.578", "O 3.131 0.294 0.527", "H 1.021 -2.870 0.478", "H -1.622 -2.074 2.401", "H 0.726 0.393 2.352", "H -4.162 0.057 -0.598", "H -3.162 2.217 -0.249", "H -3.566 1.423 -2.471", "H 0.469 -1.823 -3.313", "H -1.525 -0.834 -4.204", "H -1.684 -2.697 -2.704", "H 1.756 1.305 -2.447", "H -0.154 2.892 -2.559", "H 1.018 2.508 -0.397", "H 3.047 1.213 0.220", "H -1.222 0.602 3.371", "H 2.534 -0.825 -2.091", "H 1.917 -1.663 -0.873", "H 0.178 2.560 3.301", "H 0.701 1.651 4.436", "H 2.272 0.086 1.053", "H 3.035 -0.423 -0.411"], "intermediate 2": ["O 0.704 -2.139 -0.123", "Si -0.493 -0.881 0.864", "O -1.162 -2.303 1.429", "O 0.864 -0.366 1.698", "Si -1.032 0.103 -1.211", "Si -3.175 1.042 -1.144", "Si -0.953 -1.414 -2.993", "Ge 0.487 1.904 -1.657", "O -1.667 0.228 1.567", "O -1.868 0.057 3.010", "O 2.796 -1.240 -1.370", "O 0.301 1.669 3.504", "O 3.289 0.412 0.702", "H 1.007 -2.897 0.405", "H -1.886 -2.161 2.056", "H 0.709 0.371 2.329", "H -4.179 0.077 -0.622", "H -3.214 2.262 -0.295", "H -3.610 1.439 -2.513", "H 0.443 -1.807 -3.319", "H -1.553 -0.815 -4.217", "H -1.719 -2.650 -2.674", "H 1.803 1.414 -2.297", "H -0.148 2.925 -2.628", "H 0.838 2.650 -0.353", "H 2.436 0.118 1.107", "H -1.207 0.694 3.373", "H 2.518 -0.707 -2.132", "H 1.517 -1.784 -0.620", "H 0.284 2.579 3.168", "H 0.777 1.712 4.349", "H 3.980 0.093 1.301", "H 3.110 -0.583 -0.695"], "saddle 4": ["O 0.795 -2.066 -0.028", "Si -0.565 -1.032 0.653", "O 0.349 -0.469 1.919", "O -1.382 -2.443 0.983", "Si -0.527 0.363 -1.381", "Si -2.495 1.432 -2.036", "Si 0.154 -1.045 -3.136", "Ge 1.134 2.050 -1.009", "O -1.865 0.059 0.593", "O -2.897 0.023 1.973", "O 3.137 -1.275 -0.299", "O -1.022 1.476 3.220", "O 3.004 0.172 1.933", "H 0.814 -2.996 0.259", "H -0.073 0.263 2.441", "H -2.294 -2.293 1.277", "H -2.858 2.507 -1.075", "H -2.353 2.058 -3.381", "H -3.623 0.465 -2.107", "H -0.015 -0.366 -4.451", "H -0.664 -2.288 -3.160", "H 1.583 -1.430 -3.000", "H 0.959 3.214 -2.013", "H 0.999 2.630 0.414", "H 2.566 1.503 -1.175", "H 3.430 -0.236 2.702", "H -3.649 0.466 1.544", "H 3.191 -0.676 -1.062", "H 1.793 -1.723 -0.160", "H -1.850 1.053 2.869", "H -1.065 1.366 4.182", "H 2.046 -0.065 2.008", "H 3.243 -0.694 0.506"]}, "run_times": ["search by a learned potential (OrbMol-v2) plus a model of solvation (33 atoms): 1,197 s on 32 vCPUs (AMD EPYC).", "convergence of saddles, with the descents to their ends, by B3LYP-D4 in C-PCM water, in PySCF, 7 runs (33 atoms): 963 to 1,797 s each on 16 vCPUs (AMD EPYC, Intel Xeon).", "relaxation of the lowest candidates by B3LYP-D4 in C-PCM water, in PySCF, 5 runs (33 atoms): 185 to 911 s each on 16 vCPUs (AMD EPYC, Intel Xeon).", "vibrations by B3LYP-D4 in C-PCM water, in PySCF, 8 runs (33 atoms): 1,222 to 1,833 s each on 32 vCPUs (AMD EPYC, Intel Xeon).", "def2-TZVPD single points in PySCF, in four functionals in SMD water, and in ωB97M-V also in C-PCM and a vacuum, 10 runs (33 atoms): 1,054 to 1,288 s each on 8 vCPUs (AMD EPYC, Intel Xeon).", "search by a learned potential (OrbMol-v2) plus a model of solvation, 3 runs (13 to 21 atoms): 121 to 331 s each on 16 vCPUs (AMD EPYC).", "relaxation of the lowest candidates by B3LYP-D4 in C-PCM water, in PySCF, 2 runs (20 to 21 atoms): 330 to 369 s each on 8 vCPUs (AMD EPYC, Intel Xeon).", "vibrations by B3LYP-D4 in C-PCM water, in PySCF, 2 runs (20 to 21 atoms): 409 to 599 s each on 16 vCPUs (AMD EPYC, Intel Xeon).", "relaxation of the lowest candidates by B3LYP-D4 in C-PCM water, in PySCF, 3 runs (3 to 13 atoms): 17 to 130 s each on 4 vCPUs (AMD EPYC).", "vibrations by B3LYP-D4 in C-PCM water, in PySCF, 3 runs (3 to 13 atoms): 7 to 184 s each on 4 vCPUs (AMD EPYC, Intel Xeon).", "search by a learned potential (OrbMol-v2) plus a model of solvation, 2 runs (3 to 4 atoms): 10 to 60 s each on 4 vCPUs (AMD EPYC).", "def2-TZVPD single points in PySCF, in four functionals in SMD water, and in ωB97M-V also in C-PCM and a vacuum, 5 runs (3 to 21 atoms): 18 to 636 s each on 4 vCPUs (AMD EPYC, Intel Xeon)."]}